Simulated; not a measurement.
{"formula": "Ca2NiIr3", "space_group": "R-3m", "property": "Mössbauer parameters", "of": {"nucleus": "193Ir"}, "method": {"name": "r²SCAN", "program": "dft", "known_error": "These runs use the DFT code's usual PAW data, as the ground state did."}, "notes": ["The hyperfine field rests on the calculated magnetic order, leaves out its orbital and dipolar parts, which can be as large, and isn't given as a value. It has hardly been tested at this nucleus, and may be several times off.", "Spin–orbit coupling is left out, which can move the gradients at and beside Ir. In our tests it moved some heavy elements' by next to nothing, and Bi's in Bi₂Se₃ by over half.", "The gradients are those of the magnetic state, whose order, uneven filling of the orbitals or slight distortion can give a site a gradient or an asymmetry that the structure's symmetry forbids."], "caution": "The crystal's structure or ground state is in some doubt; see the notes after the results.", "structure": {"cell": {"a": 5.291, "c": 12.656}, "sites": [["Ca", "6c", 0, 0, 0.3759], ["Ni", "3a", 0, 0, 0], ["Ir", "9d", 0.5, 0, 0.5]], "relaxed_in": "r²SCAN", "starting_structure": "a calculated one from the Alexandria database"}, "values": {"sites": {"Ir": {"isomer_shift_mm_per_s": 1.53, "quadrupole_splitting_mm_per_s": -3.05, "Vzz_1e21_V_per_m2": -18.7, "asymmetry": 0.6, "Vzz_axis": "at 41° to its shortest bond (to Ni)", "contact_hyperfine_field_T": null}}}, "ground_state": {"method": "r²SCAN", "program": "dft", "energy_above_hull_meV_per_atom": 4, "magnetic_order": "ferromagnetic"}, "notes_on_the_results": {"notes": ["The parameters are for atoms at rest. Velocities are for the γ ray of 73 keV. The splitting has the sign of eQVzz, for the ground level's tabulated quadrupole moment Q of +751 mb (Stone, IAEA, INDC(NDS)-0833, 2021).", "At Ir the calculation gives a contact hyperfine field of −8.7 T, counted as positive along the crystal's net spin moment.", "By Löwdin's projections in the DFT code, Ir's d orbitals hold 8.05 electrons, and dxy + dx²−y² − (dxz + dyz)/2 − dz² is +0.37, with z along the axis of Vzz. These counts move charge from anions to cations, so they compare only between sites with like neighbours, and to about 0.03 electron. A positive imbalance makes Vzz more positive, but uneven p orbitals, which aren't counted, often outweigh it.", "The isomer shift is against Ir metal, from the density at the nucleus by a straight line that is fitted to the measured shifts of 7 sites. So few sites make the known error itself unsure, and five of them are complex ions, which we calculated in salts of our own choice.", "The remaining notes are on the crystal's structure and ground state.", "DFT often gives a metal weak moments that the real one lacks, so this one's may not be real.", "Spin–orbit coupling takes the ground state's density of states at the Fermi level from 0.56 to 0.71 per eV per atom.", "Spin–orbit coupling takes the ground state's largest spin moment from 0.24 to 0.09 μB."]}, "run_times": {"this_property": ["r²SCAN single point with electric field gradients (6 atoms, 16×16×16 k-mesh, spin-polarised): 3.3 min on 16 vCPUs (Intel Xeon).", "r²SCAN single point with electric field gradients on a coarser k-mesh as a check (6 atoms, 12×12×12 k-mesh, spin-polarised): 88 s on 4 vCPUs (Intel Xeon).", "r²SCAN single point (6 atoms, 1,024 k-points, spin-polarised): 68 s on 4 vCPUs (AMD EPYC).", "Together these used 63 vCPU-minutes."]}}